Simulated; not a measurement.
{"formula": "AgInSe2", "space_group": "I-42d", "property": "an insulator's quasiparticle gap, with spin–orbit coupling", "method": {"name": "G₀W₀ with spin–orbit coupling, starting from the crystal as relaxed in r²SCAN+rVV10", "program": "dft", "run_in": "G₀W₀ with spin–orbit coupling", "as_run": ["G₀W₀ from r²SCAN, by the DFT code, on the structure that r²SCAN+rVV10 relaxed in the DFT code, with the screening's full dependence on frequency and without phonons. Each band edge is then moved as spin–orbit coupling moves it in r²SCAN."], "by_quantity": ["band gap, least direct gap: G₀W₀ from r²SCAN, plus r²SCAN's shift by spin–orbit coupling"], "in_general": "One step of many-body perturbation theory corrects the band edges, usually r²SCAN's. With elements beyond Ni, each then moves as spin–orbit coupling moves it in r²SCAN. Excitons and phonons are left out. On 23 heavy-atom crystals it missed measured gaps by 0.2 eV on average and 0.9 at worst, mostly too wide. Beyond those, CsF's was 0.8 too narrow. Those tests extrapolated the basis, where this calculation takes the DFT code's correction for it, and their errors needn't hold where compact d or f levels form a band edge. The DFT code calculates the quasiparticle levels, and r²SCAN's with and without the coupling. Our own scripts extrapolate the first in k-points, apply the DFT code's correction for the incomplete basis, interpolate them onto the crystal's denser bands, and add the coupling's effect.", "caveats": ["No parameter was fitted to measurement, but r²SCAN is G₀W₀'s usual start here because it came nearest to measured gaps in tests, which may have included this crystal."]}, "notes": ["G₀W₀ from r²SCAN, by the DFT code, on the structure that r²SCAN+rVV10 relaxed in the DFT code, with the screening's full dependence on frequency and without phonons. Each band edge is then moved as spin–orbit coupling moves it in r²SCAN."], "caution": "Some of these results are doubtful; see the notes after them.", "structure": {"cell": {"a": 6.124, "c": 11.774}, "sites": [["Ag", "4a", 0, 0, 0], ["In", "4b", 0, 0, 0.5], ["Se", "8d", 0.2556, 0.25, 0.125]], "relaxed_in": "r²SCAN+rVV10", "starting_structure": "a measured one from the Crystallography Open Database"}, "values": {"band_gap_by_G₀W₀_plus_r²SCAN's_shift_by_spin–orbit_coupling_in_eV": 1.05, "least_direct_gap_by_G₀W₀_plus_r²SCAN's_shift_by_spin–orbit_coupling_in_eV": 1.05, "excess_of_the_least_direct_gap_over_the_band_gap_by_G₀W₀_plus_r²SCAN's_shift_by_spin–orbit_coupling_in_eV": 0}, "notes_on_the_results": {"notes": ["Band gap in G₀W₀, with spin–orbit coupling: 1.05 eV, direct, at Γ. Without the coupling the band gap is 1.09 eV. The steps and the error that follow are of that gap.", "In r²SCAN without rVV10, G₀W₀'s two edge states lie 0.40 eV apart. With bare exact exchange in place of r²SCAN's exchange and correlation they would lie 6.2 eV apart, so screening takes back 5.1 eV. The quasiparticles' weights Z are 0.73 at the top and 0.76 at the bottom.", "Convergence: 128 k-points, with the screening and the empty bands cut off at 100 eV, give an unconverged 0.74 eV between the final edge states. Extrapolating the mesh, from 64 and 128 points, changes that by +0.07 eV. The DFT code's own correction for the incomplete basis, taken from two further runs on that finer mesh, one without it and one with it and with the program's own choice of bands and screening cutoff, changes those states' separation by +0.28 eV. The numerical error is about ±0.26 eV, mostly from the basis. That error's share from the basis isn't measured for this crystal, but is taken as 40% of the correction, and at least 0.25 eV.", "The compact d levels of Ag converge very slowly with the basis in GW, so where they form a band edge, the gap rests on the DFT code's correction for that basis, and may be off by a few tenths of an eV."], "on_the_method": {"caveats": ["The compact d levels of Ag converge very slowly with the basis in GW, so where they form a band edge, the gap rests on the DFT code's correction for that basis, and may be off by a few tenths of an eV.", "The numerical error is about ±0.26 eV, mostly from the basis. That error's share from the basis isn't measured for this crystal, but is taken as 40% of the correction, and at least 0.25 eV."], "uncertainty_of_the_calculation": {"band gap": "0.26 eV"}}}, "run_times": {"this_calculation": ["G₀W₀@r²SCAN quasiparticle energies with their ground state (8 atoms, 32 k-points, 565 bands, 100 eV screening cutoff): 9.0 min on 4 vCPUs (Intel Xeon).", "G₀W₀@r²SCAN quasiparticle energies with their ground state (8 atoms, 4×4×4 k-mesh, 565 bands, 100 eV screening cutoff): 5.1 min on 16 vCPUs (AMD EPYC).", "G₀W₀@r²SCAN quasiparticle energies with their ground state (8 atoms, 128 k-points, 565 bands, 100 eV screening cutoff): 28 min on 60 vCPUs (AMD EPYC).", "r²SCAN+rVV10 single point with band energies, 3 runs (8 atoms, 5×5×5 k-mesh): from 26 s (bands at 9 k-points) to 29 s (bands at 1 k-point) on 4 vCPUs (Intel Xeon), summing to 84 s.", "G₀W₀@r²SCAN quasiparticle energies without the basis correction, with their ground state (8 atoms, 128 k-points, 565 bands, 100 eV screening cutoff): 61 s on 16 vCPUs (Intel Xeon).", "G₀W₀@r²SCAN quasiparticle energies with the basis correction, with their ground state (8 atoms, 128 k-points, 354 bands, 100 eV screening cutoff): 67 s on 16 vCPUs (Intel Xeon).", "r²SCAN single point, 2 runs (8 atoms): 12 s (75 k-points) and 18 s (200 k-points) on 4 vCPUs (AMD EPYC).", "r²SCAN single point with band energies, 3 runs (8 atoms, 5×5×5 k-mesh): from 8 s (bands at 3 k-points) to 47 s (bands at 70 k-points) on 4 vCPUs, summing to 69 s.", "r²SCAN+SOC single point with band energies (8 atoms, 75 k-points, with a search for the band edges over many further k-points): 54 s on 16 vCPUs (AMD EPYC).", "Together these used 31 vCPU-hours."]}}